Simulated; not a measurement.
{"formula": "Tl3PbNi2F9", "space_group": "P-3m1", "property": "orbital make-up of the electronic states", "method": {"name": "r²SCAN+U (U = 2.4 eV on Ni), with Löwdin's projections of the states", "program": "our DFT code", "known_error": "In our tests on eleven compounds of Cr to Ni, VASP's U, which acts on other orbitals than our DFT code's, gave the d states 1 to 9 points more of the valence edge, in one made the lowest empty state another band's, and moved the d states' centre up by up to 0.4 eV and the anion's p down by up to 0.6 in the five where those were compared, while another choice of orbitals often changes a share by 10 to 60% of itself."}, "notes": ["Our DFT code projects the states on free atoms' orbitals, made orthogonal by Löwdin's method, and our own script averages over energy, so counts and shares are approximate.", "A shell's centre is the mean energy of the middle 80% of its filled states, over all its element's atoms, and its marks are the means around their 10% and 90% points. Its count includes its share of the bonds, so a formally empty shell has one too.", "What a shell has below the lowest energy that is counted, as in the 2s bands of N, O and F, is left out, so its count can be short.", "Energies are from the valence-band top, and states are counted down to −12 eV, or −17 for Tl 6s and Pb 6s. A shell may have gaps between its marks, so its centre is a mean and needn't be a level. Weight in a distant band can pull a mark far out, and the centre too.", "The U lowers the filled states of the shell that it acts on and raises the empty ones, so these figures depend on its size.", "The shares of the highest filled and the lowest empty state are means over any states that are degenerate with them. Those within 0.3 eV can differ, since a flatter band nearby can outweigh that state.", "The rest of the states lies in shells that aren't named, such as most elements' outer s, or in no orbital, as between the atoms. Most metals' empty p shells aren't projected on, so their neighbours' counts and shares take in part of that weight.", "These states are calculated without spin–orbit coupling, which would split Pb 6p and Tl 6p.", "The remaining notes are on the crystal's structure and ground state.", "In our tests on five chlorides and bromides, the gap in r²SCAN with a U was up to 1.5 eV too narrow. We have tested no fluoride, whose gap may be several eV too narrow.", "With spin–orbit coupling a gap in r²SCAN+U is usually too narrow, so it needn't be nearer the real one than the gap without.", "r²SCAN+U can choose the wrong magnetic order, or give one to a crystal that really has none."], "caution": "The crystal's structure or ground state is in some doubt; see the notes after the results.", "structure": {"cell": {"a": 5.964, "c": 7.774}, "sites": [["Tl", "1a", 0, 0, 0], ["Tl", "2d", "1/3", "2/3", 0.2915], ["Pb", "1b", 0, 0, 0.5], ["Ni", "2d", "1/3", "2/3", 0.851], ["F", "3e", 0.5, 0, 0], ["F", "6i", 0.1767, 0.8233, 0.7045]], "relaxed_in": "r²SCAN+U (U = 2.4 eV on Ni)", "starting_structure": "a calculated one from the Alexandria database"}, "values": {"filled_shells": {"Tl 6s": {"electrons_per_atom": 1.9, "centre_eV": -2.23, "lower_mark_eV": -4.8, "upper_mark_eV": -0.3}, "Tl 6p": {"electrons_per_atom": 0.5, "centre_eV": -3.23, "lower_mark_eV": -5.1, "upper_mark_eV": -1.1}, "Pb 6s": {"electrons_per_atom": 1.8, "centre_eV": -4.48, "lower_mark_eV": -7.0, "upper_mark_eV": -0.1}, "Pb 6p": {"electrons_per_atom": 0.7, "centre_eV": -3.9, "lower_mark_eV": -5.1, "upper_mark_eV": -1.8}, "Ni 3d": {"electrons_per_atom": 8.1, "centre_eV": -2.0, "lower_mark_eV": -4.9, "upper_mark_eV": -0.6}, "F 2p": {"electrons_per_atom": 5.7, "centre_eV": -2.92, "lower_mark_eV": -4.8, "upper_mark_eV": -1.1}}, "shares_within_0.3_eV_of_the_valence_band_top_percent": {"F 2p": 48, "Tl 6s": 20, "Ni 3d": 17, "Pb 6s": 13, "Tl 6p": 1, "the rest": 1}, "shares_within_0.3_eV_of_the_conduction_band_bottom_percent": {"Tl 6p": 39, "Ni 3d": 27, "Pb 6p": 17, "F 2p": 5, "Tl 6s": 1, "the rest": 11}, "shares_of_the_highest_filled_state_percent": {"F 2p": 54, "Pb 6s": 23, "Ni 3d": 14, "Tl 6s": 7, "the rest": 1}, "shares_of_the_lowest_empty_state_percent": {"Tl 6p": 41, "Ni 3d": 24, "Pb 6p": 18, "F 2p": 5, "Tl 6s": 1, "the rest": 12}}, "ground_state": {"method": "r²SCAN+U", "program": "our DFT code", "energy_above_hull_meV_per_atom": 27, "magnetic_order": "antiferromagnetic"}, "notes_on_the_results": {"notes": ["The remaining notes are on the crystal's structure and ground state.", "In rougher runs, whose k-points may differ, another magnetic order lies only 2.0 meV per Ni above the one that is given, and has a gap in r²SCAN+U that is about 0.3 eV narrower."]}, "run_times": {"this_property": ["Our DFT code, r²SCAN+U single point with density of states (15 atoms, 100 k-points, 847-point k-mesh for the density of states, spin-polarised): 54 s on 16 vCPUs (Intel Xeon)."]}}